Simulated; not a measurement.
{"formula": "BeVF5", "space_group": "C2/c", "property": "magnetic ground state among collinear orders", "method": {"name": "r²SCAN+U (U = 1 eV on V)", "program": "dft", "known_error": "On oxides and halides with a U in our tests, it told rightly whether a magnet has a net moment or is an antiferromagnet in 158 of 184, missed measured ordered moments by 0.3 μB on average, and gave an order to 10 of 11 that really have none. Its competing phases and elements may have used any of our builds. Put on one zero, their energies agreed within 0.13 meV per atom in nine of ten, but about one magnetic run in fifty ended in another state."}, "notes": ["The moments are spins alone, and a site's is that within a sphere whose radius is about 0.4 of its atom's shortest bond.", "In our tests on five chlorides and bromides, the gap in r²SCAN with a U was up to 1.5 eV too narrow. We have tested no fluoride, whose gap may be several eV too narrow."], "caution": "Some of these results are doubtful; see the notes after them.", "values": {"magnetic_order": "ferromagnetic", "kind_of_order_is_decided_in_this_method": false, "net_moment_μB_per_formula_unit": 2.0, "magnetisation_T": 0.28, "site_moments_μB": {"V": 1.55}, "list_of_orders": [{"order": "parallel spins", "energy_meV_per_magnetic_atom": 0}, {"order": "spins opposed in none of the V–V pairs at 3.70 Å, half at 5.11 Å and none at 7.13 Å", "energy_meV_per_magnetic_atom": 0.1}, {"order": "spins opposed in none of the V–V pairs at 3.70 Å, half at 5.11 Å and all at 7.13 Å", "energy_meV_per_magnetic_atom": 0.1}, {"order": "spins opposed in none of the V–V pairs at 3.70 Å, all at 5.11 Å and none at 7.13 Å", "energy_meV_per_magnetic_atom": 0.2}, {"order": "spins opposed in all of the V–V pairs at 3.70 Å, all at 5.11 Å and none at 7.13 Å", "energy_meV_per_magnetic_atom": 10.9}]}, "structure": {"cell": {"a": 7.429, "b": 7.128, "c": 7.315, "beta": 119.75}, "sites": [["Be", "4e", 0, 0.1364, 0.25], ["V", "4c", 0.25, 0.25, 0], ["F", "4e", 0, 0.6711, 0.25], ["F", "8f", 0.1101, 0.2624, 0.1626], ["F", "8f", 0.1623, 0.0114, 0.4295]], "relaxed_in": "r²SCAN+U (U = 1 eV on V)", "starting_structure": "a calculated one from the Alexandria database"}, "ground_state": {"method": "r²SCAN+U", "program": "dft", "energy_above_hull_meV_per_atom": 10}, "notes_on_the_results": {"notes": ["By their coarse meshes of k-points, the list's energies can be several meV off.", "The magnetic order is undecided, since the lowest states are too close to rank with confidence. One of them has opposed spins and no net moment, and the values are for another. The pairs that F bridges at over 140° are V–F–V at 3.70 Å (146°).", "This is the lowest state found from 13 collinear starts. The list's distances and energies, per V, are from rougher runs with fewer k-points, on the structure relaxed from parallel spins. With the full k-points, and relaxed only where that promised a gain, the best other state (spins opposed in none of the pairs at 3.70 Å, half at 5.11 Å and all at 7.13 Å) lies 0.1 meV per V higher. In the rougher runs, an opposed order at +0.2 meV per V has a gap in r²SCAN+U that is 0.05 eV wider than parallel spins'. The list leaves out further states, from +5.5 up.", "The electrons with a U may settle in several states, and this is the lowest that a search found in this cell."]}}